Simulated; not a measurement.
{"formula": "C10Cl8", "space_group": "P2_1/c", "property": "point defect", "of": {"defect": "Cl vacancy", "site": ["Cl", "4e", 0.2454, 0.5694, 0.2563]}, "method": {"name": "r²SCAN+rVV10 supercell at one k-point, searched from several starting structures in PBEsol, corrected for its size, and set against HSE06's band edges", "program": "VASP 6.6.1, with our DFT code for the band edges and the permittivity, and pydefect 0.10.1 for the correction", "known_error": "Seven anion vacancies' levels were 0.6 eV from measured ones on average; formation energies were 0.5 eV off for Schottky and Frenkel pairs, nearly all in halides, and a like calculation of neutral oxygen vacancies was 0.8 eV off."}, "notes": ["The remaining notes are on the crystal's structure and ground state.", "In a crystal of molecules, the gap in r²SCAN+rVV10 was typically 35 to 45% narrower than by G₀W₀ in our tests."], "caution": "Some of these results are doubtful; see the notes after them.", "structure": {"cell": {"a": 9.655, "b": 7.086, "c": 19.317, "beta": 111.02}, "sites": [["C", "4e", 0.0334, 0.1245, 0.2373], ["C", "4e", 0.0578, 0.1752, 0.1162], ["C", "4e", 0.0946, 0.6797, 0.4181], ["C", "4e", 0.1075, 0.1294, 0.316], ["C", "4e", 0.1248, 0.1243, 0.1924], ["C", "4e", 0.1238, 0.6185, 0.3006], ["C", "4e", 0.1855, 0.6376, 0.3769], ["C", "4e", 0.2596, 0.1053, 0.3477], ["C", "4e", 0.277, 0.0723, 0.2267], ["C", "4e", 0.3433, 0.0636, 0.3029], ["Cl", "4e", 0.0176, 0.1822, 0.3759], ["Cl", "4e", 0.1608, 0.2435, 0.5662], ["Cl", "4e", 0.1757, 0.7356, 0.5099], ["Cl", "4e", 0.2454, 0.5694, 0.2563], ["Cl", "4e", 0.3487, 0.1178, 0.4417], ["Cl", "4e", 0.3726, 0.6151, 0.4226], ["Cl", "4e", 0.3777, -0.0074, 0.1754], ["Cl", "4e", 0.4748, 0.4986, 0.156]], "relaxed_in": "r²SCAN+rVV10", "starting_structure": "a measured one from the Crystallography Open Database"}, "values": {"host_band_gap_eV": 2.91, "stable_charges": [0, -1], "transition_levels": [{"charges": "0/-1", "above_valence_band_eV": 2.23, "below_conduction_band_eV": 0.69}], "formation_energy_with_fermi_level_at_valence_band_top_eV": {"0": 2.15, "-1": 4.37}, "formation_energy_with_fermi_level_in_mid_gap_eV": 2.15, "growth_for_these_energies": {"chemical_potentials_from_elements_at_0_K_eV": {"Cl": -0.4}, "in_equilibrium_with": ["the phases into which the crystal would decompose, in its place", "elemental C", "solid C₂Cl₆ from the Materials Project"]}, "unpaired_electrons": {"0": 1, "-1": 0}, "capture_of_a_carrier": {"charge_before": -1, "captures": "hole", "zero_phonon_line_eV": 2.22, "relaxation_energy_eV": 0.37, "mean_phonon_energy_meV": 96, "huang_rhys_factor": null, "classical_barrier_to_nonradiative_capture_eV": 2.31, "emission_peak_if_radiative_eV": 1.85, "emission_width_at_300_K_eV": 0.46}}, "ground_state": {"method": "r²SCAN+rVV10", "program": "our DFT code", "energy_above_hull_meV_per_atom": 128, "magnetic_order": "none"}, "notes_on_the_results": {"notes": ["Charges from +3 to −1 were calculated, in a supercell of 144 atoms whose images lie 12.0 Å apart. There, at one mean-value k-point, away from Γ, VASP relaxed eleven defect structures with PBEsol, and then, with r²SCAN+rVV10, the best at each charge that the defect held. A relaxation stops, often at its first step in the second functional, once it is predicted to gain under 4 meV more in the first or 8 meV in the second, and that gain is counted. One that runs out of steps may have up to 50 meV left. The size correction (after Kumagai and Oba) uses a static permittivity of 2.4 to 4.3 by axis. Of three sites it is on the one that is lowest at a charge of +1, by 0.06 and 0.21 eV in PBEsol. Its other charges were started only there, and on another site its levels may differ. Of the eight sites that Cl has, only three were calculated.", "Aligned by the mean electrostatic potential, HSE06's valence-band top lies 0.35 eV below r²SCAN+rVV10's, and its conduction-band bottom 0.29 eV above r²SCAN+rVV10's, whose gap is 2.28 eV with the supercell's settings. Unless it is said below, a deep level stays put while those edges move, so its depth changes by that edge's shift.", "At a charge of 0, with one unpaired electron and 66% of the atoms' spin on one C, its nearest C (at first 1.72 Å away) moves about 0.05 Å outwards. At a charge of −1, its nearest C (at first 1.72 Å away) moves about 0.05 Å inwards.", "By these energies the crystal can't form from Cl₂ at 1000 K and 1 bar (−1.20 eV for Cl), so, of the growths that its competing phases allow, the one that needs the least of that gas is taken, whether or not it is the best. These energies put the crystal 128 meV per atom above its competing phases of other formulas, so it is taken as level with them, which narrows the chemical potentials' range or fixes them.", "At a charge of −1 the defect can capture a hole from the valence-band top, which frees 2.22 eV. The atoms then move, by 2.9 amu^½ Å in mass-weighted distance, and give 0.37 eV to phonons, so the emission peaks at 1.85 eV. By the forces that set off that motion, the phonons' mean energy is 96 meV, and so the Huang–Rhys factor is 3.9. That makes the band 0.44 eV wide at half its height in the cold, and 0.46 eV at 300 K. The two states' parabolas cross 2.3 eV up, which is the classical barrier to capture without light. Any error in HSE06's gap passes into these energies. Stiff modes rule the phonons' mean energy, and far softer ones the atoms' motion, so that Huang–Rhys factor can't be trusted. In our tests in GaN, this method's emission peaks were 0.15 to 0.9 eV too low.", "With the Fermi level at the valence-band top, the formation energy is 3.46 eV at a charge of +1. By these runs that charge is never stable, and in a larger cell the defect may not keep it.", "No growth is in equilibrium with so unstable a crystal. Its own atoms' chemical potentials are on average 0.13 eV higher than those that are used, and one element's may be many times that, which would shift the formation energies, but not the levels.", "HSE06 often makes so wide a gap too narrow, by a few tenths of an eV or, in the widest, by over 2 eV, so levels may lie further from one edge or both than is given, and one just inside the true gap may be missed. The edges' error also passes into the formation energies of charged states, and of those with a shallow or localised carrier."]}, "run_times": {"this_property": ["Our DFT code, r²SCAN single point, 2 runs (72 atoms): 8 s (8 k-points) and 27 s (36 k-points) on 16 vCPUs (Intel Xeon).", "Our DFT code, r²SCAN single point with band energies, 4 runs (72 atoms): from 30 s (18 k-points, bands at 4 k-points) to 74 s (8 k-points, bands at 38 k-points) on 16 vCPUs, summing to 3.6 min.", "Our DFT code, HSE06 single point with band energies (72 atoms, 4 k-points, bands at 3 k-points): 4.3 min on 32 vCPUs (Intel Xeon).", "Our DFT code, r²SCAN DFPT Γ-point phonons, permittivity and Born charges with their ground state (72 atoms, 12 k-points, further k-points of its own for the field's response): 8.0 min on 16 vCPUs (Intel Xeon).", "pydefect, finite-size charge corrections, 11 runs: 2 to 4 s each on 4 vCPUs, summing to 32 s.", "Its runs, timed or not, include those on the perfect crystal, and any on an element, but not those behind its hull of competing phases."]}}